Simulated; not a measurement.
{"formula": "Rb2BaThSe4", "space_group": "P2/m", "property": "refractive index and optical absorption", "method": {"name": "r²SCAN+rVV10 by independent particles, moved to HSE06's gap, without excitons, local fields, phonons or spin–orbit coupling", "program": "dft", "known_error": "In our tests on 54 crystals with direct gaps over 1.2 eV, it missed the refractive index measured below the gap by 3% on average, while Abbe numbers were about a quarter too high, and absorption near the edge was often only half the measured."}, "notes": ["The onsets share the error of HSE06's gap. In our tests on 150 semiconductors to which it gave 1 to 4 eV, HSE06 missed the measured gap by 0.3 eV on average, and was up to about 1 eV too narrow in ionic ones.", "The remaining notes are on the crystal's structure and ground state.", "The gap in r²SCAN+rVV10 is typically 20 to 30% too narrow, by our tests."], "caution": "Some of these results are doubtful; see the notes after them.", "values": {"refractive_index_at_long_wavelengths": 2.19, "electronic_permittivity": 4.78, "refractive_index_at_589_nm": 2.32, "refractive_index_at_589_nm_by_polarisation": {"at 35° from c": 2.22, "along b": 2.36, "at 17° from a": 2.38}, "birefringence_at_long_wavelengths": 0.123, "birefringence_at_589_nm": 0.162, "abbe_number": null, "onset_of_direct_absorption_at_1_per_μm_eV": 3.35, "onset_above_band_gap_eV": 0.64, "onset_of_direct_absorption_at_10_per_μm_eV": 3.54, "direct_absorption_at_589_nm_per_μm": 0, "efficiency_of_an_ideal_solar_cell_0.5_μm_thick_by_direct_absorption_percent": 3.0}, "structure": {"cell": {"a": 7.958, "b": 4.493, "c": 8.274, "beta": 108.1}, "sites": [["Rb", "1a", 0, 0, 0], ["Rb", "1e", 0.5, 0.5, 0], ["Ba", "1f", 0, 0.5, 0.5], ["Th", "1g", 0.5, 0, 0.5], ["Se", "2m", 0.2697, 0, 0.7091], ["Se", "2n", 0.2892, 0.5, 0.2966]], "relaxed_in": "r²SCAN+rVV10", "starting_structure": "a calculated one from the Alexandria database"}, "ground_state": {"method": "r²SCAN+rVV10", "program": "dft", "energy_above_hull_meV_per_atom": 16, "magnetic_order": "none"}, "notes_on_the_results": {"notes": ["Every transition is moved up by 0.42 eV, which makes the least direct gap 2.71 eV, as in HSE06. That is also its band gap.", "The transition across r²SCAN+rVV10's least direct gap, at Γ, is weak: its Kane energy 2|p|²/m is 0.04 eV, as a mean over polarisations. The first transition at that point whose mean Kane energy is 1 eV or more lies 0.81 eV higher.", "Direct absorption that is under 1 per μm, but can still matter in a thick piece, begins at the least direct gap of 2.71 eV.", "Some polarisation reaches 1 per μm at 2.96 eV, and at 3.47 eV all of them do, a spread of 0.51 eV. The first polarisation lies at 52° from a and the last along b, 90° apart. In between, the strongest absorption falls back to 1.1 per μm, at 3.30 eV.", "Up to 10 eV, the mean ε₂, smoothed by 0.1 eV, has peaks of 5.3 at 4.0 eV, 6.3 at 4.7 eV and 6.1 at 7.5 eV.", "The mean index rises by 0.1212 from 656 to 486 nm, for an Abbe number of 10.9, which doesn't count, since the crystal absorbs at or near those wavelengths.", "Sunlight (AM1.5G) offers 3.9 mA/cm² above the band gap of 2.71 eV, of which a film 500 nm thick on a mirror, with no reflection at its front, absorbs 1.4. With only the radiative loss of a perfect absorber with that gap, a film's efficiency would be 3.0%.", "Spin–orbit coupling, which is left out, narrows the least direct gap by 0.08 eV, and may move the onsets by as much."]}, "run_times": {"this_property": ["HSE06 single point with band energies (8 atoms, 45 k-points, bands at 8 k-points): 12 s on 16 vCPUs (AMD EPYC).", "r²SCAN+rVV10 single point with independent-particle optics (8 atoms, 60 k-points, 30-point k-mesh for the optics, 118 bands, k·p interpolation between the k-points): 84 s on 4 vCPUs (Intel Xeon).", "r²SCAN+rVV10 single point with independent-particle optics (8 atoms, 60 k-points, 1 k-point for the optics, 34 empty bands): 52 s on 4 vCPUs (Intel Xeon).", "Together these used 12 vCPU-minutes."]}}